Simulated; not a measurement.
{"formula": "Pd2Sc2O7", "space_group": "Fd-3m", "property": "phonon spectrum", "method": {"name": "harmonic phonons by finite displacements in r²SCAN", "program": "The DFT code for the forces and phonopy 4.13 for the interpolation, with our own scripts for the force constants and sums", "known_error": "In our tests of r²SCAN on insulators without moments, the highest optical frequency at Γ, without any longitudinal shift, was typically 1.3% from the measured one (91 crystals) and the entropy at 298 K 1.2% (62), with nine in ten within about 6 and 4%, but one soft polar mode was 30% too low."}, "notes": ["The force constants are from frozen waves at 3 distinct wavevectors, on a superlattice that is at least 13 Å across.", "The LO–TO splitting is from Born charges and ε∞ found by perturbation theory with r²SCAN.", "The sums over the modes are given whether or not the crystal survives to each temperature, and leave out anharmonicity and thermal expansion.", "An instability between the calculated wavevectors could be missed, as could a weak one to a uniform strain.", "The Debye temperature is that of a Debye spectrum with the same mean frequency, and can lie far from the usual one, which rests on the sound waves.", "The dispersion's lines are in the reciprocal axes of the conventional cell, and run from Γ up to the wave that doubles the primitive cell. A point with * is interpolated, which is least sure for the lowest branches, and can make a real mode imaginary. At ζ = 0 the longitudinal modes have their shift for that direction.", "The remaining notes are on the crystal's structure and ground state.", "In our tests on compounds of Rh, Ir, Pd, Pt or Au with oxygen or a halogen, the gap in r²SCAN was typically 30 to 50% narrower than HSE06's, which may itself be too wide."], "values": {"has_imaginary_modes": false, "highest_frequency_cm-1": 746, "optical_frequencies_at_gamma_cm-1": [136, 136, 136, 161, 161, 169, 169, 169, 220, 220, 220, 227, 227, 227, 264, 264, 264, 272, 272, 272, 272, 272, 309, 334, 334, 334, 359, 359, 359, 381, 381, 381, 408, 408, 408, 413, 417, 417, 417, 459, 459, 501, 518, 553, 553, 553, 568, 568, 568, 574, 574, 664, 664, 664, 669, 669, 669, 704, 704, 704, 724, 724, 724], "frequencies_at_zone_boundary_cm-1": {"X": [117, 117, 128, 128, 151, 151, 162, 162, 195, 195, 197, 197, 215, 215, 221, 221, 233, 233, 239, 239, 239, 239, 287, 287, 321, 321, 338, 338, 341, 341, 364, 364, 372, 372, 374, 374, 419, 419, 431, 431, 432, 432, 478, 478, 494, 494, 508, 508, 511, 511, 573, 573, 610, 610, 663, 663, 680, 680, 692, 692, 705, 705, 718, 718, 745, 745], "L": [119, 119, 126, 126, 136, 169, 169, 176, 176, 183, 194, 194, 195, 211, 211, 228, 237, 237, 239, 255, 255, 263, 266, 266, 305, 323, 339, 343, 343, 349, 364, 371, 371, 374, 376, 376, 395, 412, 412, 438, 438, 456, 476, 476, 498, 518, 518, 521, 521, 523, 548, 595, 601, 601, 664, 664, 664, 687, 687, 694, 702, 702, 704, 733, 733, 742]}, "dispersion_cm-1": {"(ζ, 0, 0)": {"ζ = 0": [0, 0, 0, 136, 136, 136, 161, 161, 169, 169, 208, 220, 220, 221, 227, 227, 227, 264, 264, 264, 271, 271, 272, 272, 274, 309, 334, 334, 335, 359, 359, 359, 381, 381, 408, 408, 408, 413, 417, 417, 417, 438, 459, 459, 501, 518, 553, 553, 553, 568, 568, 574, 574, 575, 664, 664, 664, 669, 669, 704, 704, 704, 719, 724, 724, 724], "ζ = 1/2*": [68, 68, 135, 144, 144, 151, 161, 177, 177, 178, 182, 182, 213, 217, 217, 227, 250, 250, 251, 257, 258, 258, 265, 274, 293, 303, 333, 347, 348, 348, 366, 366, 379, 379, 384, 387, 413, 413, 423, 425, 425, 438, 473, 473, 499, 501, 511, 531, 531, 554, 571, 571, 587, 606, 663, 663, 674, 675, 675, 701, 705, 705, 717, 723, 734, 734], "ζ = 1": [117, 117, 128, 128, 151, 151, 162, 162, 195, 195, 197, 197, 215, 215, 221, 221, 233, 233, 239, 239, 239, 239, 287, 287, 321, 321, 338, 338, 341, 341, 364, 364, 372, 372, 374, 374, 419, 419, 431, 431, 432, 432, 478, 478, 494, 494, 508, 508, 511, 511, 573, 573, 610, 610, 663, 663, 680, 680, 692, 692, 705, 705, 718, 718, 745, 745]}, "(ζ, ζ, 0)": {"ζ = 0": [0, 0, 0, 136, 136, 136, 161, 161, 169, 169, 208, 220, 220, 221, 227, 227, 227, 264, 264, 264, 271, 271, 272, 272, 274, 309, 334, 334, 335, 359, 359, 359, 381, 381, 408, 408, 408, 413, 417, 417, 417, 438, 459, 459, 501, 518, 553, 553, 553, 568, 568, 574, 574, 575, 664, 664, 664, 669, 669, 704, 704, 704, 719, 724, 724, 724], "ζ = 1/2*": [91, 106, 138, 144, 155, 158, 161, 164, 176, 179, 185, 190, 202, 207, 221, 234, 242, 244, 250, 253, 258, 261, 274, 277, 298, 311, 324, 330, 356, 358, 366, 368, 370, 372, 377, 383, 398, 415, 417, 438, 440, 441, 481, 486, 487, 502, 506, 509, 529, 542, 550, 596, 598, 601, 663, 664, 669, 684, 688, 695, 703, 704, 707, 729, 733, 743], "ζ = 1": [117, 117, 128, 128, 151, 151, 162, 162, 195, 195, 197, 197, 215, 215, 221, 221, 233, 233, 239, 239, 239, 239, 287, 287, 321, 321, 338, 338, 341, 341, 364, 364, 372, 372, 374, 374, 419, 419, 431, 431, 432, 432, 478, 478, 494, 494, 508, 508, 511, 511, 573, 573, 610, 610, 663, 663, 680, 680, 692, 692, 705, 705, 718, 718, 745, 745]}, "(ζ, ζ, ζ)": {"ζ = 0": [0, 0, 0, 136, 136, 136, 161, 161, 169, 169, 208, 220, 220, 221, 227, 227, 227, 264, 264, 264, 271, 271, 272, 272, 274, 309, 334, 334, 335, 359, 359, 359, 381, 381, 408, 408, 408, 413, 417, 417, 417, 438, 459, 459, 501, 518, 553, 553, 553, 568, 568, 574, 574, 575, 664, 664, 664, 669, 669, 704, 704, 704, 719, 724, 724, 724], "ζ = 1/4*": [65, 65, 113, 136, 145, 145, 168, 168, 171, 171, 204, 204, 206, 217, 217, 222, 242, 251, 251, 258, 258, 264, 273, 273, 301, 302, 325, 340, 340, 357, 365, 365, 379, 379, 388, 396, 408, 408, 408, 425, 425, 451, 472, 472, 505, 516, 523, 523, 546, 552, 552, 587, 592, 592, 664, 664, 664, 678, 678, 704, 704, 704, 704, 728, 728, 736], "ζ = 1/2": [119, 119, 126, 126, 136, 169, 169, 176, 176, 183, 194, 194, 195, 211, 211, 228, 237, 237, 239, 255, 255, 263, 266, 266, 305, 323, 339, 343, 343, 349, 364, 371, 371, 374, 376, 376, 395, 412, 412, 438, 438, 456, 476, 476, 498, 518, 518, 521, 521, 523, 548, 595, 601, 601, 664, 664, 664, 687, 687, 694, 702, 702, 704, 733, 733, 742]}}, "density_of_states": {"bin_width_cm-1": 40, "percent_of_modes": [0, 1, 2, 7, 8, 9, 9, 3, 7, 9, 7, 3, 8, 3, 4, 2, 5, 9, 4]}, "mean_frequency_cm-1": 398, "mean_frequency_by_element_cm-1": {"Pd": 279, "Sc": 223, "O": 482}, "debye_temperature_of_the_mean_frequency_K": 764, "widest_gap_cm-1": 50, "branch_groups": [{"branches": 54, "range_cm-1": [0, 613], "kinetic_energy_percent": {"O": 57, "Sc": 22, "Pd": 21}}, {"branches": 12, "range_cm-1": [663, 746], "kinetic_energy_percent": {"O": 95}}], "zero_point_energy_meV_per_atom": 74.1, "vibrational_free_energy_meV_per_atom": {"50 K": 74, "100 K": 73, "200 K": 67, "298 K": 54, "600 K": -21, "1000 K": -174}, "vibrational_entropy_J_per_K_mol_atoms": {"50 K": 0.5, "100 K": 2.8, "200 K": 9.5, "298 K": 15.9, "600 K": 30.5, "1000 K": 42.6}, "isochoric_heat_capacity_J_per_K_mol_atoms": {"50 K": 1.5, "100 K": 6.0, "200 K": 13.7, "298 K": 18.2, "600 K": 22.8, "1000 K": 24.1}, "isochoric_specific_heat_at_298_K_J_per_g_K": 0.482, "mean_on_site_force_constant_N_per_m": {"Pd": 638, "Sc": 154, "O": 246}, "rms_displacement_along_one_axis_at_298_K_Å": {"Pd": 0.046, "Sc": 0.072, "O": 0.068}, "rms_displacement_along_one_axis_at_0_K_Å": {"Pd": 0.027, "Sc": 0.044, "O": 0.051}}, "structure": {"origin_choice": 2, "cell": {"a": 9.809}, "sites": [["Pd", "16c", 0, 0, 0], ["Sc", "16d", 0.5, 0.5, 0.5], ["O", "8b", 0.375, 0.375, 0.375], ["O", "48f", 0.3468, 0.125, 0.125]], "relaxed_in": "r²SCAN", "starting_structure": "a calculated one from the Alexandria database"}, "ground_state": {"method": "r²SCAN", "program": "dft", "energy_above_hull_meV_per_atom": 0, "magnetic_order": "none"}, "notes_on_the_results": {"notes": ["The optical frequencies at Γ are without the shift of the longitudinal modes, which takes none above the highest.", "The zone's boundary is listed only where a wave doubles the cell. The softest mode there has 37% of its kinetic energy on Pd, 36% on O and 27% on Sc. O moves furthest."]}, "run_times": {"this_property": ["r²SCAN single point (22 atoms, 128 k-points): 14 s on 4 vCPUs (AMD EPYC).", "r²SCAN single point, 19 runs: from 18 s (22 atoms, 128 k-points) to 63 s (44 atoms, 64 k-points) on 16 vCPUs (AMD EPYC), summing to 11 min.", "r²SCAN DFPT permittivity and Born charges with their ground state (22 atoms, 4×4×4 k-mesh, further k-points of its own for the field's response): 11 s on 16 vCPUs (AMD EPYC).", "phonopy, phonon spectrum and thermal properties from given force constants (22 atoms): 3 s on 4 vCPUs (AMD EPYC).", "phonopy, phonon density of states from given force constants (22 atoms): 2 s on 4 vCPUs (AMD EPYC).", "phonopy, phonon dispersion from given force constants (22 atoms): 1 s on 4 vCPUs (AMD EPYC).", "Together these used 3.0 vCPU-hours."]}}